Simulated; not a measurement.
{"formula": "PbTiO3", "space_group": "P4mm", "property": "a dopant's or impurity's charge states, levels and formation energy", "of": {"defect": "Sr on Pb's site"}, "series": ["Guests on Pb's site in PbTiO3 (P4mm)", "Sr on Pb's site in different crystals"], "results": {"r²SCAN": {"method": {"name": "r²SCAN supercell at one k-point, searched from several starting structures in PBEsol, corrected for its size, and set against HSE06's band edges, with the energies of the states that are stable or nearly so from a larger supercell of 115 atoms", "program": "VASP 6.6.1 for the supercells and the alignment of the band edges, and our DFT code for the host's permittivities, gap in HSE06 and competing phases, with our own scripts for the search, the relaxations and the size correction", "known_error": "As it's run here, against 16 measured levels of s and p elements on a site (12 in Si or Ge), this method was 0.09 eV off on average, or 7% of the gap (34% at worst), where guessing mid-gap is 31% off. That passed our mark. It gave no value for 2 more. The tests of the method as it's run here weren't blind: the calculation, and our rules for which values count, were refined after results on those cases had been seen, though nothing was fitted to them. Formation energies were checked only for 8 interstitial 3d metals in Si, and were 0.43 eV (16%) from measured ones on average, and mostly too low.", "formation_energies": "They are VASP's, all raised by 0.01 eV, which is our DFT code's difference from it on single points at a charge of 0, each with its own elements. That is because VASP's PAW files here are lighter."}, "values": {"host_band_gap_in_HSE06_eV": 3.06, "stable_charges": [0], "transition_levels": [], "formation_energy_with_fermi_level_at_valence_band_top_eV": {"0": 0.11}, "formation_energy_with_fermi_level_in_mid_gap_eV": 0.11, "growth_for_these_energies": {"favours_the_defect": "most", "chemical_potentials_from_elements_at_0_K_eV": {"Sr": -4.52, "Pb": 0.0}, "in_equilibrium_with": ["solid SrTiO₃ from the Materials Project"]}}, "bader_charges": {"method": "Bader's partition of r²SCAN's density in our DFT code, on VASP's structures and spins, in units of e. They are usually much smaller than formal charges.", "by_the_cell's_charge": {"0": {"guest": 1.64, "atom_that_it_replaces": 1.43, "nearest_neighbours": [{"element": "O", "count": 8, "mean_charge": -1.24, "in_the_perfect_crystal": -1.22}]}}}, "second_code": {"method": "Our DFT code repeated the stable states in r²SCAN as single points on VASP's structures and spins, with its own PAW files and its own energies of the elements. It then searched each for a lower electronic state, with the spin free and the atoms held. The structures, the band edges, any change in a larger supercell and any hydrogen-like estimate are taken from the first calculation, so those aren't checked.", "formation_energy_from_the_elements_in_mid_gap": {"VASP_eV": -4.42, "dft_eV": -4.41, "difference_as_percent": 0.2}, "search_by_charge": {"0": "It found no state more than 0.05 eV lower."}}}, "HSE06": {"method": {"name": "HSE06 supercell at one k-point, with the atoms relaxed from where r²SCAN left them after a search in PBEsol, and corrected for its size, with r²SCAN's changes of energy in a larger supercell of 115 atoms", "program": "Our DFT code, after the semilocal runs in VASP 6.6.1, with our own scripts for the search, the relaxations and the size correction", "known_error": "As it's run here, against 18 measured levels of s and p elements on a site (13 in Si or Ge), this method was 0.08 eV off on average, or 9% of the gap (36% at worst), and mostly too high, where guessing mid-gap is 32% off. That passed our mark. The tests of the method as it's run here weren't blind: the calculation, and our rules for which values count, were refined after results on those cases had been seen, though nothing was fitted to them."}, "values": {"host_band_gap_eV": 3.12, "stable_charges": [0], "transition_levels": []}}, "DD-RSH-CAM": {"method": {"name": "DD-RSH-CAM supercell at one k-point, with the atoms relaxed from where r²SCAN left them after a search in PBEsol, and corrected for its size, with r²SCAN's changes of energy in a larger supercell of 115 atoms", "program": "Our DFT code, after the semilocal runs in VASP 6.6.1, with our own scripts for the search, the relaxations and the size correction", "known_error": "As it's run here, against 16 measured levels of s and p elements on a site (13 in Si or Ge), this method was 0.10 eV off on average, or 10% of the gap (42% at worst), and mostly too high, where guessing mid-gap is 31% off. That passed our mark. It gave no value for 2 more. The tests of the method as it's run here weren't blind: the calculation, and our rules for which values count, were refined after results on those cases had been seen, though nothing was fitted to them."}, "values": {"host_band_gap_eV": 3.86, "stable_charges": [0], "transition_levels": []}}}, "agreement": "The functionals r²SCAN, HSE06 and DD-RSH-CAM agree that this defect stays neutral, with no donor or acceptor level. These results aren't independent: the hybrids start from r²SCAN's structures and spins, or from each other's, and try no other charge, and r²SCAN takes HSE06's band edges.", "formation_energy_from_the_elements_in_mid_gap": {"about": "The guest comes from its element at 0 K, and any atom that it replaces returns to its own, so no compound limits their chemical potentials. The Fermi level is in the middle of HSE06's gap, and each method has its own lowest charge there. The elements have r²SCAN's structures and magnetic orders in each method, but for weak moments and moves worth under 0.05 eV, and any change that r²SCAN found in a larger supercell is added in each. Unless it's noted otherwise, the r²SCAN and rev-vdW-DF2 values are VASP's, shifted by our DFT code's difference from it on single points in r²SCAN. The HSE06 value comes from the same code and supercells as its levels, with no dispersion forces. The rev-vdW-DF2 value comes from single points in VASP on r²SCAN's structures and spins, at each charge within 0.5 eV of the lowest in r²SCAN. HSE06's and rev-vdW-DF2's formation energies haven't been checked against measurements.", "r²SCAN": {"program": "VASP, shifted towards our DFT code", "charge": 0, "energy_eV": -4.41}, "HSE06": {"program": "our DFT code", "charge": 0, "energy_eV": -4.45, "by_charge_with_fermi_level_at_valence_band_top_eV": {"0": -4.45}}, "rev-vdW-DF2": {"program": "VASP, shifted towards our DFT code", "charge": 0, "energy_eV": -4.29}, "agreement": {"on_the_sign": "they agree", "spread_eV": 0.16, "spread_as_percent_of_the_mean_size": 4}}, "explaining_quantities": {"about": "These are for the first supercell, and the charges that came out stable, except those whose energy is only an estimate. Each functional relaxes from the last one's structure, and stops once it's predicted to gain under 8 meV more (16 in r²SCAN, after its first step), so distances may be a few hundredths of an Å off its own minimum, or still the last one's. One k-point can split bonds that should be equal, by as much as 6% for a soft centre in a narrow gap, and so a splitting of that size doesn't show a real distortion. A guest's move off its site may be false too. Orbitals are Kohn–Sham ones at the supercell's one k-point, which misses the band edges, and count from that functional's own valence-band top with no correction for the cell's charge, so they aren't transition levels. The nearest atoms needn't all be bonded.", "host_band_edges_on_r²SCAN's_structure_with_the_mean_potentials_aligned": {"r²SCAN": {"valence_band_top_eV": 0.0, "conduction_band_bottom_eV": 2.14}, "HSE06": {"valence_band_top_eV": -0.37, "conduction_band_bottom_eV": 2.69}}, "host_static_permittivity_in_r²SCAN_principal_values": [16.8, 52.2, 52.2], "r²SCAN": {"moments_and_shares": "within VASP's atomic spheres", "nearest_atoms_of_the_replaced_atom_Å": {"O": [2.48, 2.49, 2.49, 2.49, 2.8, 2.8, 2.81, 2.81]}, "by_charge": {"0": {"no_atom_moved_in_this_functional": true, "nearest_atoms_Å": {"O": [2.58, 2.59, 2.59, 2.59, 2.67, 2.68, 2.68, 2.68]}, "guest_off_its_site_Å": 0.12, "largest_move_of_a_host_atom_Å": 0.12, "the_cell's_moment_μB": 0, "highest_filled_orbital": {"eV": -0.52, "percent_on_the_guest": 0}, "lowest_empty_orbital": {"eV": 2.13, "percent_on_the_guest": 0}}}}, "HSE06": {"moments_and_shares": "Hirshfeld's and Voronoi's, in our DFT code", "nearest_atoms_of_the_replaced_atom_Å": {"O": [2.46, 2.46, 2.46, 2.46, 2.82, 2.82, 2.82, 2.82]}, "by_charge": {"0": {"nearest_atoms_Å": {"O": [2.57, 2.57, 2.57, 2.57, 2.67, 2.68, 2.68, 2.68]}, "guest_off_its_site_Å": 0.13, "largest_move_of_a_host_atom_Å": 0.13, "the_cell's_moment_μB": 0, "highest_filled_orbital": {"eV": -0.56, "percent_on_the_guest": 0}, "lowest_empty_orbital": {"eV": 3.14, "percent_on_the_guest": 0}}}}, "DD-RSH-CAM": {"moments_and_shares": "Hirshfeld's and Voronoi's, in our DFT code", "nearest_atoms_of_the_replaced_atom_Å": {"O": [2.45, 2.45, 2.45, 2.45, 2.83, 2.83, 2.83, 2.83]}, "by_charge": {"0": {"nearest_atoms_Å": {"O": [2.56, 2.56, 2.56, 2.56, 2.68, 2.68, 2.68, 2.69]}, "guest_off_its_site_Å": 0.13, "largest_move_of_a_host_atom_Å": 0.13, "the_cell's_moment_μB": 0, "highest_filled_orbital": {"eV": -0.55, "percent_on_the_guest": 0}, "lowest_empty_orbital": {"eV": 3.87, "percent_on_the_guest": 0}}}}}, "structure": {"host": {"relaxed_in": "r²SCAN", "relaxed_by": "our DFT code", "cell": {"a": 3.842, "c": 4.483}, "sites": [["Pb", "1a", 0, 0, 0], ["Ti", "1b", 0.5, 0.5, 0.4515], ["O", "1b", 0.5, 0.5, 0.8398], ["O", "2c", 0.5, 0, 0.3487]], "starting_structure": "a measured one from the Crystallography Open Database"}, "defect_in_r²SCAN": {"supercell_vectors_Å": [[7.685, -3.842, 4.483], [3.842, 7.685, -4.483], [-3.842, 7.685, 4.483]], "the_16_nearest_atoms_from_the_guest_by_charge_Å": {"0": [["O", 0.0, 1.93, 1.72], ["O", 0.0, -1.94, 1.72], ["O", -1.94, 0.0, 1.71], ["O", 1.93, 0.0, 1.73], ["O", -1.83, -1.85, -0.6], ["O", 1.84, -1.85, -0.6], ["O", -1.85, 1.85, -0.6], ["O", 1.85, 1.85, -0.6], ["O", 1.9, 0.0, -2.81], ["O", -0.01, 1.91, -2.82], ["O", -1.91, 0.0, -2.82], ["O", 0.0, -1.91, -2.83], ["Ti", -1.9, 1.9, 2.15], ["Ti", -1.91, -1.9, 2.15], ["Ti", 1.9, 1.9, 2.16], ["Ti", 1.9, -1.9, 2.16]]}}}, "notes": {"on all the methods": ["Charges from +2 to −2 were calculated, in a supercell of 60 atoms whose images lie 9.7 Å apart. There, at one mean-value k-point, away from Γ, VASP relaxed 21 defect structures with PBEsol, and then, with r²SCAN, the best at each charge that the defect held. A relaxation stops, often at its first step in the second functional, once it is predicted to gain under 4 meV more in the first or 8 meV in the second (16 after its first step), and that gain is counted. One that runs out of steps may have up to 50 meV left. The size correction (after Kumagai and Oba) uses a static permittivity of 17 to 52 by axis. Of the structures in PBEsol, 4 began from random distortions, at a charge of 0. Where PBEsol left other forms near the best there, the lowest few were relaxed in r²SCAN too. That stage found no clearly lower state that is counted.", "An electron that might trap itself beside it wasn't sought.", "Only the nearest neighbours are listed, so longer bonds may be left out.", "Every value leaves out spin–orbit coupling, which in r²SCAN narrows the host's gap by 0.02 eV (1%).", "The host was relaxed with its symmetry kept. On a coarser k-mesh that both codes took, VASP's gap with the supercell's PAW files differs from our DFT code's in HSE06 by −0.065 eV (−2.1%), and in DD-RSH-CAM by −0.062 eV (−1.7%). The conduction-band bottom is set by our DFT code's gap, so depths below it from VASP's cells would change by as much against VASP's own.", "DD-RSH-CAM's share of exact exchange comes from the electronic permittivity in r²SCAN, and wasn't made self-consistent. Fitted to the screening in the random-phase approximation on r²SCAN's bands, its inverse range is 1.40 Å⁻¹.", "The search can still miss a lower structure. In 91 settled defects of a random sample, twelve further random starting structures at each charge that they held lowered the least energy at some Fermi level by over 0.1 eV in 11, in r²SCAN's first supercell. The median of those falls was 0.4 eV (17% of the gap), and the largest 1.9 eV. Counting unstable charges too, 27 of 424 states fell by over 0.1 eV. This record's values include no such further random structures.", "To scale any error here, 0.1 eV is 3.3% of this crystal's gap in HSE06. The tests and other runs of ours that the methods' notes cite mostly used earlier builds of the programs."], "on r²SCAN": ["Aligned by the mean electrostatic potential, HSE06's valence-band top lies 0.37 eV below r²SCAN's, and its conduction-band bottom 0.55 eV above r²SCAN's, whose gap is 2.14 eV with the supercell's settings. Unless it is said below, a deep level stays put while those edges move, so its depth changes by that edge's shift.", "With r²SCAN, VASP also relaxed the states that are stable or nearly so in a larger supercell, of 115 atoms whose images lie 12.2 Å apart, and corrected them likewise. That changed their energies by −0.05 eV at 0. The results include those changes, while the structures are the first cell's. Any other charge takes the change of the nearest one that was repeated. Counting from the valence-band top, the first cell alone gave no level in the gap.", "The defect is neutral at every Fermi level, with no level in the gap.", "At a charge of 0, it has 8 O at 2.58 to 2.68 Å, where Pb had 8 O at 2.48 to 2.81 Å.", "With the Fermi level at the valence-band top, the formation energy is 1.31 eV at a charge of +2. By these runs that charge is never stable, and in a larger cell the defect may not keep it.", "O₂ is taken as no richer than at 1000 K and 1 bar, and all else is at 0 K.", "In such a compound of Pb and Ti, HSE06's gap may be too wide as well as too narrow, and the levels' depths err with it. The edges' error also passes into the formation energies of charged states, and of those with a shallow or localised carrier.", "The chemical potentials rest on energies at 0 K in r²SCAN, by our DFT code, of the elements, the host and any competing phases, each relaxed within its symmetry and searched for lower magnetic states in small cells. Those phases were picked from lists of known and predicted crystals by earlier calculations and learned potentials' estimates, so one may have been missed. Unmeasured cells that seem to be only the host with a little of the guest weren't counted.", "The formation energy depends only on the difference between the two chemical potentials, and other pairs may give the same."], "on HSE06": ["Our DFT code then relaxed the perfect cell and two of the defect's structures in HSE06, on the same lattice. The perfect cell's atoms moved by up to 0.04 Å, which gained 0.22 eV, and the defect's structures were given the same moves beforehand. The valence-band top and the gap of 3.12 eV are HSE06's by our DFT code for the crystal's own cell, whose atoms were relaxed likewise, but on a k-mesh and with its symmetry kept. That widened the gap by 0.06 eV.", "At each structure's end our DFT code searched for a lower electronic state, with the net spin free. The atoms were held in that search, so it can miss a state that is lower only once they have moved. For the states that count it found none more than 0.03 eV lower.", "With r²SCAN, VASP also relaxed the states that are stable or nearly so in a larger supercell, of 115 atoms whose images lie 12.2 Å apart, and corrected them likewise. That changed their energies by −0.05 eV at 0. HSE06 wasn't run in that cell, and its energies at those charges are given the same changes. Any other charge takes the change of the nearest one that was repeated.", "The defect is neutral at every Fermi level, with no level found in the gap. No positive state was found to be stable in the gap (though the crossing (+2/0) lies only 0.45 eV inside the valence band). No negative state was found to be stable in the gap.", "Counting from the valence-band top, the study from r²SCAN's energies, in HSE06's gap of 3.06 eV on r²SCAN's structure, has no level in the gap.", "At a charge of 0, it has 8 O at 2.57 to 2.68 Å, where Pb had 8 O at 2.45 to 2.83 Å.", "The defect's own relaxation in HSE06 gained 0.07 eV at +2 and 0.00 eV at 0.", "In such a compound of Pb and Ti, HSE06's gap may be too wide as well as too narrow, and the levels' depths err with it."], "on DD-RSH-CAM": ["Our DFT code then relaxed the perfect cell and two of the defect's structures in DD-RSH-CAM, on the same lattice. The perfect cell's atoms moved by up to 0.05 Å, which gained 0.43 eV, and the defect's structures were given the same moves beforehand. The valence-band top and the gap of 3.86 eV are DD-RSH-CAM's by our DFT code for the crystal's own cell, whose atoms were relaxed likewise, but on a k-mesh and with its symmetry kept. That widened the gap by 0.10 eV. DD-RSH-CAM's share of exact exchange falls from 100% at short range to 17% at long range, which is the inverse of the crystal's electronic permittivity, and is half way between at 0.3 Å. Where a band edge is made of d levels whose shell isn't full, DD-RSH-CAM's gap can be far too wide: by 1 to 3 eV in the monoxides from MnO to NiO (Liu et al., 2020, J. Phys.: Condens. Matter 32, 015502). In our tests it is 0.7 eV too wide in TiO₂, whose shell is empty, and in LiCoO₂, whose cobalt has no moment, it is 6.5 eV where HSE06 gives 4.2.", "At each structure's end our DFT code searched for a lower electronic state, with the net spin free. The atoms were held in that search, so it can miss a state that is lower only once they have moved. For the states that count it found none more than 0.03 eV lower.", "With r²SCAN, VASP also relaxed the states that are stable or nearly so in a larger supercell, of 115 atoms whose images lie 12.2 Å apart, and corrected them likewise. That changed their energies by −0.05 eV at 0. DD-RSH-CAM wasn't run in that cell, and its energies at those charges are given the same changes. Any other charge takes the change of the nearest one that was repeated.", "The defect is neutral at every Fermi level, with no level found in the gap. No positive state was found to be stable in the gap (though the crossing (+2/0) lies only 0.17 eV inside the valence band). No negative state was found to be stable in the gap.", "Counting from the valence-band top, the study from r²SCAN's energies, in HSE06's gap of 3.1 eV, has no level in the gap.", "At a charge of 0, it has 8 O at 2.56 to 2.69 Å, where Pb had 8 O at 2.44 to 2.84 Å.", "At a charge of +2 it can rearrange, but the best such structure that was found misses being stable by 0.35 eV where it comes nearest: it has 8 O at 2.48 to 2.74 Å, where Pb had 8 O at 2.44 to 2.84 Å, and lies 0.4 Å off the site, and one O atom has moved 0.8 Å off its site, and two O have formed a bond of 1.46 Å.", "The defect's own relaxation in DD-RSH-CAM gained 0.14 eV at +2 and 0.01 eV at 0."]}, "run_times": ["HSE06 single point, with a search for lower states, in our DFT code (60 atoms): 396 s on 8 vCPUs (AMD EPYC).", "HSE06 relaxation, with a search for lower states, in our DFT code, 3 runs (60 atoms): 192 to 1,105 s each on 8 vCPUs (AMD EPYC, Intel Xeon).", "HSE06 band edges of the host in our DFT code (5 atoms): 8 s on 16 vCPUs (AMD EPYC).", "HSE06 relaxation of the host's own cell in our DFT code (5 atoms): 46 s on 8 vCPUs (Intel Xeon).", "HSE06 band edges of the host in our DFT code (5 atoms): 23 s on 8 vCPUs (Intel Xeon).", "DD-RSH-CAM single point, with a search for lower states, in our DFT code (60 atoms): 433 s on 8 vCPUs (AMD EPYC).", "DD-RSH-CAM relaxation, with a search for lower states, in our DFT code, 3 runs (60 atoms): 430 to 1,277 s each on 8 vCPUs (AMD EPYC, Intel Xeon).", "DD-RSH-CAM band edges of the host in our DFT code (5 atoms): 13 s on 16 vCPUs (AMD EPYC).", "DD-RSH-CAM relaxation of the host's own cell in our DFT code (5 atoms): 74 s on 8 vCPUs (Intel Xeon).", "DD-RSH-CAM band edges of the host in our DFT code (5 atoms): 29 s on 8 vCPUs (AMD EPYC).", "HSE06 single point of a reference in our DFT code, 2 runs (1 atoms): 17 to 18 s each on 8 vCPUs (AMD EPYC).", "r²SCAN single point, with a search for lower states, in our DFT code, 2 runs (60 atoms): 48 to 57 s each on 8 vCPUs (AMD EPYC, Intel Xeon).", "r²SCAN single point of a reference in our DFT code, 2 runs (1 atoms): 3 to 4 s each on 8 vCPUs (AMD EPYC)."]}